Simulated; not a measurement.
{"series": "Ions by the loss of CO from M(CO)2(NO), in the gas", "what_changes": "the central atom, M", "about": "These values are gathered from the members' own records, and the series may have further members that aren't given here. A pair of members is compared in the methods that have both. The methods disagree on it if two put it in opposite orders, each by more than any stated margin, and it's otherwise too close to tell if one is within that margin. Signs are counted likewise. A percentage is null where the mean size is within the margin. Agreement between methods doesn't show that they're right.", "quantities": [{"quantity": "the threshold at 0 K of dissociative ionisation, in eV", "methods_and_checks": ["A threshold is the least energy that an electron has to bring for the parts at rest, with no barrier or resonance calculated, and a negative one means that the step gives out energy. Single points in PySCF, in a triple-zeta basis with diffuse functions (quadruple zeta for CCSD(T)), on ωB97X-D3(BJ) structures, with a shared spin–orbit shift and, unless the value is vertical, zero-point energy. A member may never have been made. Each ion has the lowest form that any start reached. Other isomers weren't searched for, and may lie lower. The check that follows covers only the members that are marked as within it. On 16 measured thresholds of dissociative ionisation (of halomethanes, three hydrides and three carbonyls), ωB97M-V is off by a mean of 0.25 eV (2.1%), which passes the limit of 3% that was set beforehand, as do its trends."], "members": [{"member": "e⁻ + Mo(CO)2(NO) → Mo(CO)(NO)⁺ + CO + 2 e⁻", "note": "ωB97M-V is 0.38 eV from CCSD(T) for this value, so the main value is unsure. CCSD(T) is unsure, since its triples move it by 0.68 eV for this value. Its own record has more doubts.", "ωB97M-V": 8.38, "PBE0-D3(BJ)": 8.97, "r²SCAN-D4": 9.24, "B2GP-PLYP-D3(BJ)": 9.09, "CCSD(T)": 8.76}, {"member": "e⁻ + W(CO)2(NO) → W(CO)(NO)⁺ + CO + 2 e⁻", "note": "The methods disagree on the spin of W(CO)(NO)⁺: the singlet is lower in B2GP-PLYP-D3(BJ), by up to 0.35 eV. The relaxed W(CO)(NO)⁺ is taken as the triplet in every method. In the reference determinant of B2GP-PLYP-D3(BJ), W(CO)2(NO) is a mixture of spins (⟨S²⟩ is 0.92, against 0.75 for a pure doublet), which makes B2GP-PLYP-D3(BJ) less sure. Its own record has more doubts.", "ωB97M-V": 9.03, "PBE0-D3(BJ)": 9.59, "r²SCAN-D4": 9.8, "B2GP-PLYP-D3(BJ)": 9.99, "CCSD(T)": 9.3}, {"member": "e⁻ + Fe(CO)2(NO) → Fe(CO)(NO)⁺ + CO + 2 e⁻", "note": "The methods disagree on the spin of Fe(CO)(NO)⁺: the quintet is lower in B2GP-PLYP-D3(BJ), by up to 0.29 eV. The relaxed Fe(CO)(NO)⁺ is taken as the triplet in every method. ωB97M-V is 0.36 eV from CCSD(T) for this value, so the main value is unsure. Its own record has more doubts.", "ωB97M-V": 8.21, "PBE0-D3(BJ)": 8.62, "r²SCAN-D4": 9.31, "B2GP-PLYP-D3(BJ)": 8.5, "CCSD(T)": 8.57}, {"member": "e⁻ + Co(CO)2(NO) → Co(CO)(NO)⁺ + CO + 2 e⁻", "note": "ωB97M-V is 0.67 eV from CCSD(T) for this value, so the main value is unsure. CCSD(T) is unsure, since its triples move it by 0.87 eV for this value. Its own record has more doubts.", "ωB97M-V": 8.41, "PBE0-D3(BJ)": 8.89, "r²SCAN-D4": 9.7, "B2GP-PLYP-D3(BJ)": 8.61, "CCSD(T)": 9.08}, {"member": "e⁻ + Rh(CO)2(NO) → Rh(CO)(NO)⁺ + CO + 2 e⁻", "note": "ωB97M-V is 0.58 eV from CCSD(T) for this value, so the main value is unsure. CCSD(T) is unsure, since its triples move it by 0.76 eV for this value. Its own record has more doubts.", "ωB97M-V": 9.16, "PBE0-D3(BJ)": 9.57, "r²SCAN-D4": 9.86, "B2GP-PLYP-D3(BJ)": 10.46, "CCSD(T)": 9.74}, {"member": "e⁻ + Ir(CO)2(NO) → Ir(CO)(NO)⁺ + CO + 2 e⁻", "note": "In the reference determinant of CCSD(T), Ir(CO)(NO)⁺ is a mixture of spins (⟨S²⟩ is 0.98, against 0.75 for a pure doublet), which makes CCSD(T) and B2GP-PLYP-D3(BJ) less sure.", "ωB97M-V": 10.0, "PBE0-D3(BJ)": 10.42, "r²SCAN-D4": 10.62, "B2GP-PLYP-D3(BJ)": 10.88, "CCSD(T)": 10.24}], "agreement": {"margin": 0.05, "all methods": {"on_each_member's_sign": {"agree": 6, "disagree": 0}, "on_each_pair's_order": {"agree": 12, "disagree": 2, "too_close_to_tell": 1}}, "PBE0-D3(BJ) against ωB97M-V": {"on_each_member's_sign": {"agree": 6, "disagree": 0}, "on_each_pair's_order": {"agree": 13, "disagree": 0, "too_close_to_tell": 2}, "mean_difference": 0.478, "mean_absolute_difference_as_percent_of_the_mean_size": 5.4, "mean_absolute_difference_in_changes_between_members_as_percent_of_their_mean_size": 11.8}, "r²SCAN-D4 against ωB97M-V": {"on_each_member's_sign": {"agree": 6, "disagree": 0}, "on_each_pair's_order": {"agree": 13, "disagree": 1, "too_close_to_tell": 1}, "mean_difference": 0.89, "mean_absolute_difference_as_percent_of_the_mean_size": 10.0, "mean_absolute_difference_in_changes_between_members_as_percent_of_their_mean_size": 39.0}, "B2GP-PLYP-D3(BJ) against ωB97M-V": {"on_each_member's_sign": {"agree": 6, "disagree": 0}, "on_each_pair's_order": {"agree": 14, "disagree": 0, "too_close_to_tell": 1}, "mean_difference": 0.723, "mean_absolute_difference_as_percent_of_the_mean_size": 8.2, "mean_absolute_difference_in_changes_between_members_as_percent_of_their_mean_size": 64.5}, "CCSD(T) against ωB97M-V": {"on_each_member's_sign": {"agree": 6, "disagree": 0}, "on_each_pair's_order": {"agree": 14, "disagree": 0, "too_close_to_tell": 1}, "mean_difference": 0.417, "mean_absolute_difference_as_percent_of_the_mean_size": 4.7, "mean_absolute_difference_in_changes_between_members_as_percent_of_their_mean_size": 26.0}}}, {"quantity": "the threshold at 0 K of dissociative attachment, with the electron on what remains, in eV", "methods_and_checks": ["A threshold is the least energy that an electron has to bring for the parts at rest, with no barrier or resonance calculated, and a negative one means that the step gives out energy. Single points in PySCF, in a triple-zeta basis with diffuse functions (quadruple zeta for CCSD(T)), on ωB97X-D3(BJ) structures, with a shared spin–orbit shift and, unless the value is vertical, zero-point energy. A member may never have been made. Each ion has the lowest form that any start reached. Other isomers weren't searched for, and may lie lower. Thresholds of attachment aren't checked against measurements."], "members": [{"member": "e⁻ + Mo(CO)2(NO) → Mo(CO)(NO)⁻ + CO", "note": "In the reference determinant of CCSD(T), Mo(CO)2(NO) is a mixture of spins (⟨S²⟩ is 0.92, against 0.75 for a pure doublet), which makes CCSD(T) and B2GP-PLYP-D3(BJ) less sure. In ωB97M-V, Mo(CO)(NO)⁻ is a mixture of spins (⟨S²⟩ is 0.69, against 0.00 for a pure singlet), and no energy is corrected for that.", "ωB97M-V": 0.32, "PBE0-D3(BJ)": 0.61, "r²SCAN-D4": 0.67, "B2GP-PLYP-D3(BJ)": -0.05, "CCSD(T)": 0.06}, {"member": "e⁻ + W(CO)2(NO) → W(CO)(NO)⁻ + CO", "note": "In the reference determinant of B2GP-PLYP-D3(BJ), W(CO)2(NO) is a mixture of spins (⟨S²⟩ is 0.92, against 0.75 for a pure doublet), which makes B2GP-PLYP-D3(BJ) less sure. In ωB97M-V, W(CO)(NO)⁻ is a mixture of spins (⟨S²⟩ is 0.30, against 0.00 for a pure singlet), and no energy is corrected for that.", "ωB97M-V": 0.04, "PBE0-D3(BJ)": 0.44, "r²SCAN-D4": 0.52, "B2GP-PLYP-D3(BJ)": 0.41, "CCSD(T)": -0.24}, {"member": "e⁻ + Fe(CO)2(NO) → Fe(CO)(NO)⁻ + CO", "note": "In ωB97M-V, Fe(CO)2(NO) is a mixture of spins (⟨S²⟩ is 1.94, against 0.75 for a pure doublet), and no energy is corrected for that. In ωB97M-V, Fe(CO)(NO)⁻ is a mixture of spins (⟨S²⟩ is 2.52, against 0.00 for a pure singlet), and no energy is corrected for that.", "ωB97M-V": -0.13, "PBE0-D3(BJ)": 0.12, "r²SCAN-D4": 0.69, "B2GP-PLYP-D3(BJ)": -0.14, "CCSD(T)": 0.05}, {"member": "e⁻ + Co(CO)2(NO) → Co(CO)(NO)⁻ + CO", "note": "ωB97M-V is 0.38 eV from CCSD(T) for this value, so the main value is unsure. In ωB97M-V, Co(CO)2(NO) is a mixture of spins (⟨S²⟩ is 1.17, against 0.00 for a pure singlet), and no energy is corrected for that. Its own record has more doubts.", "ωB97M-V": -0.29, "PBE0-D3(BJ)": -0.09, "r²SCAN-D4": 0.35, "B2GP-PLYP-D3(BJ)": 0.1, "CCSD(T)": 0.08}, {"member": "e⁻ + Rh(CO)2(NO) → Rh(CO)(NO)⁻ + CO", "note": "In ωB97M-V, Rh(CO)(NO)⁻ is a mixture of spins (⟨S²⟩ is 0.96, against 0.75 for a pure doublet), and no energy is corrected for that.", "ωB97M-V": -0.1, "PBE0-D3(BJ)": 0.01, "r²SCAN-D4": 0.05, "B2GP-PLYP-D3(BJ)": 0.61, "CCSD(T)": 0.11}, {"member": "e⁻ + Ir(CO)2(NO) → Ir(CO)(NO)⁻ + CO", "note": "In ωB97M-V, Ir(CO)(NO)⁻ is a mixture of spins (⟨S²⟩ is 0.90, against 0.75 for a pure doublet), and no energy is corrected for that.", "ωB97M-V": 0.09, "PBE0-D3(BJ)": 0.19, "r²SCAN-D4": 0.19, "B2GP-PLYP-D3(BJ)": 0.61, "CCSD(T)": 0.04}], "agreement": {"margin": 0.05, "all methods": {"on_each_member's_sign": {"agree": 0, "disagree": 4, "too_close_to_tell": 2}, "on_each_pair's_order": {"agree": 0, "disagree": 14, "too_close_to_tell": 1}}, "PBE0-D3(BJ) against ωB97M-V": {"on_each_member's_sign": {"agree": 3, "disagree": 1, "too_close_to_tell": 2}, "on_each_pair's_order": {"agree": 13, "disagree": 0, "too_close_to_tell": 2}, "mean_difference": 0.225, "mean_absolute_difference_as_percent_of_the_mean_size": 139.2, "mean_absolute_difference_in_changes_between_members_as_percent_of_their_mean_size": 54.3}, "r²SCAN-D4 against ωB97M-V": {"on_each_member's_sign": {"agree": 2, "disagree": 2, "too_close_to_tell": 2}, "on_each_pair's_order": {"agree": 8, "disagree": 4, "too_close_to_tell": 3}, "mean_difference": 0.423, "mean_absolute_difference_as_percent_of_the_mean_size": 261.9, "mean_absolute_difference_in_changes_between_members_as_percent_of_their_mean_size": 135.1}, "B2GP-PLYP-D3(BJ) against ωB97M-V": {"on_each_member's_sign": {"agree": 2, "disagree": 2, "too_close_to_tell": 2}, "on_each_pair's_order": {"agree": 6, "disagree": 6, "too_close_to_tell": 3}, "mean_difference": 0.268, "mean_absolute_difference_as_percent_of_the_mean_size": 244.3, "mean_absolute_difference_in_changes_between_members_as_percent_of_their_mean_size": 182.1}, "CCSD(T) against ωB97M-V": {"on_each_member's_sign": {"agree": 1, "disagree": 2, "too_close_to_tell": 3}, "on_each_pair's_order": {"agree": 1, "disagree": 4, "too_close_to_tell": 10}, "mean_difference": 0.0283, "mean_absolute_difference_as_percent_of_the_mean_size": 139.2, "mean_absolute_difference_in_changes_between_members_as_percent_of_their_mean_size": 127.0}}}]}